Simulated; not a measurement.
{"formula": "Ta3MoMn2", "space_group": "P4/mmm", "property": "magnetic ground state among collinear orders", "method": {"name": "r²SCAN", "program": "dft", "known_error": "On metals of V to Ni other than oxides and halides in our tests, it told rightly whether a magnet has a net moment or is an antiferromagnet in 82 of 96, made strong magnets' net moments 14% too large on average, and gave moments to 13 of 22 that have no magnetic order. Its competing phases and elements may have used any of our builds. Put on one zero, their energies agreed within 0.13 meV per atom in nine of ten, but about one magnetic run in fifty ended in another state."}, "notes": ["The moments are spins alone, and a site's is that within a sphere whose radius is about 0.4 of its atom's shortest bond.", "A label such as Ta1 counts that element's sites, in the structure's order.", "The values with spin–orbit coupling rest on a further run, with no atom moved and the spins started along c. All the others leave it out.", "Moments that are too large can reverse the polarisation's sign, as they do in iron.", "In our tests r²SCAN made most magnetic metals' net moments too large, a few by over half. A weak moment can be several times too large, and even a large one may not be real."], "caution": "Some of these results are doubtful; see the notes after them.", "values": {"magnetic_order": "ferromagnetic", "kind_of_order_is_decided_in_this_method": false, "net_moment_μB_per_formula_unit": 0.3, "magnetisation_T": 0.039, "site_moments_μB": {"Ta1": -0.05, "Ta2": -0.03, "Mo": 0.15, "Mn": 0.16}, "spin_polarisation_at_fermi_level_percent": -24, "with_spin_orbit": {"sizes_of_spin_moments_μB": {"Mn": 0.12}, "net_spin_moment_μB_per_formula_unit": 0.2}, "without_it_on_the_same_k_points": {"sizes_of_spin_moments_μB": {"Mn": 0.16}, "net_spin_moment_μB_per_formula_unit": 0.27}, "list_of_orders": [{"order": "parallel spins", "energy_meV_per_magnetic_atom": -2.3}, {"order": "parallel spins (0.1 μB on Mn)", "energy_meV_per_magnetic_atom": -0.8}, {"order": "no moments", "energy_meV_per_magnetic_atom": 0}]}, "structure": {"cell": {"a": 3.104, "c": 9.359}, "sites": [["Ta", "1a", 0, 0, 0], ["Ta", "2g", 0, 0, 0.3239], ["Mo", "1d", 0.5, 0.5, 0.5], ["Mn", "2h", 0.5, 0.5, 0.1605]], "relaxed_in": "r²SCAN", "starting_structure": "a calculated one from the Alexandria database"}, "ground_state": {"method": "r²SCAN", "program": "dft", "energy_above_hull_meV_per_atom": 53}, "notes_on_the_results": {"notes": ["By their coarse meshes of k-points, the list's energies can be several meV off.", "The polarisation is averaged over about 0.1 eV, and is negative since it favours the minority spin.", "The magnetic order is undecided, since the lowest states are too close to rank with confidence. One of them has no moments, and the values are for another. DFT often gives a metal weak moments that the real one lacks, so this one's may not be real.", "This is the lowest state found from 18 collinear starts. The list's distances and energies, per Mo or Mn atom, are from rougher runs with fewer k-points, on the structure relaxed from parallel spins. With the two compared states relaxed and with the full k-points, the best other state lies 1.5 meV per Mo or Mn atom higher."]}}